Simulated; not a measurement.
{"formula": "C12H10ClNO2Ru", "space_group": "P-1", "property": "spin–orbit splittings at the band edges", "method": {"name": "r²SCAN with spin–orbit coupling", "program": "dft", "known_error": "In our tests on 11 semiconductors with no atom heavier than tellurium, r²SCAN's split-off energies were typically 5% under the measured ones (in Carrier and Wei, arXiv:cond-mat/0403409), while its gaps are usually too narrow, and its spin splittings have had only one test against measurement (Sakano et al., arXiv:1205.3005)."}, "notes": ["The bands, and so the gap, were made self-consistent with spin–orbit coupling, with no atom moved.", "The crystal has an inversion, which with time reversal keeps every level twofold, so no band's spins are split.", "Coordinates of k are in the reciprocal axes of the conventional cell.", "The remaining notes are on the crystal's structure and ground state.", "In a crystal of molecules, the gap in r²SCAN+rVV10 was typically 35 to 45% narrower than by G₀W₀ in our tests."], "structure": {"cell": {"a": 6.258, "b": 8.568, "c": 10.73, "alpha": 75.02, "beta": 76.97, "gamma": 78.79}, "sites": [["N", "2i", 0.2239, 0.2552, 0.3631], ["H", "2i", 0.0595, 0.7738, 0.0225], ["H", "2i", 0.0188, 0.9704, 0.1556], ["H", "2i", 0.2181, 0.0076, 0.4377], ["H", "2i", 0.2116, 0.4184, 0.8924], ["H", "2i", 0.2788, 0.0105, 0.6545], ["H", "2i", 0.2807, 0.5314, 0.5207], ["H", "2i", 0.3148, 0.2803, 0.7007], ["H", "2i", 0.3613, 0.9176, 0.2411], ["H", "2i", 0.3639, 0.8779, 0.8424], ["H", "2i", 0.437, 0.6343, 0.0174], ["Ru", "2i", 0.1714, 0.267, 0.1765], ["C", "2i", 0.0978, 0.1945, 0.0106], ["C", "2i", 0.1402, 0.0525, 0.1116], ["C", "2i", 0.215, 0.543, 0.275], ["C", "2i", 0.236, 0.1205, 0.4594], ["C", "2i", 0.2403, 0.3989, 0.3866], ["C", "2i", 0.27, 0.1247, 0.5817], ["C", "2i", 0.2518, 0.305, 0.9618], ["C", "2i", 0.2724, 0.4121, 0.5067], ["C", "2i", 0.2893, 0.2723, 0.6061], ["C", "2i", 0.3371, 0.0228, 0.1617], ["C", "2i", 0.4504, 0.2758, 0.014], ["C", "2i", 0.4935, 0.1351, 0.1124], ["O", "2i", 0.1702, 0.5095, 0.1736], ["O", "2i", 0.2334, 0.6804, 0.2821], ["Cl", "2i", 0.2153, 0.692, 0.7226]], "relaxed_in": "r²SCAN+rVV10", "starting_structure": "a measured one from the Crystallography Open Database"}, "values": {"r²SCAN_gap_without_the_coupling_eV": 2.48, "r²SCAN_gap_with_the_coupling_eV": 2.47, "valence_top_at": "zone-boundary point k = (0.5, 0.5, 0.5)", "conduction_bottom_at": "zone-boundary point k = (0, 0.5, 0)", "valence_spin_splitting_meV": 0, "valence_spin_splitting_coefficient_α_eV_Å": 0, "conduction_spin_splitting_meV": 0, "conduction_spin_splitting_coefficient_α_eV_Å": 0}, "ground_state": {"method": "r²SCAN+rVV10", "program": "dft", "energy_above_hull_meV_per_atom": 227, "magnetic_order": "none"}, "notes_on_the_results": {"notes": ["Without the coupling, neither edge is a threefold level that lies clear of the other bands, so no split-off energy is given."]}, "run_times": {"this_property": ["r²SCAN single point, 2 runs (54 atoms): 7 s (24 k-points) and 24 s (72 k-points) on 16 vCPUs.", "r²SCAN single point with band energies, 3 runs (54 atoms, 24 k-points): from 15 s (bands at 15 k-points) to 37 s (bands at 81 k-points) on 16 vCPUs (Intel Xeon), summing to 80 s.", "r²SCAN+SOC single point with band energies (54 atoms, 24 k-points, with a search for the band edges over many further k-points): 36 s on 16 vCPUs (Intel Xeon).", "Together these used 39 vCPU-minutes."]}}